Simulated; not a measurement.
{"formula": "Bi2NiMnO6", "space_group": "C2/c", "property": "surface energy and band edges", "of": {"face": "(0 0 1)", "termination": "half a plane of Ni, with O at 0.84 Å beneath it as cut", "pattern": "1 of 2 that end so"}, "method": {"name": "r²SCAN+U (U = 2.4 eV on Ni and 1.7 eV on Mn) on a slab", "program": "dft"}, "notes": ["The cut leaves half of one plane on each side, and a face that ends in a whole plane can have very different values.", "The cut breaks 11.7 Ni–O (2.06 to 2.08 Å) and 7.8 Bi–O (2.27 Å) bonds per nm², besides 7.8 Bi–O (2.98 Å) contacts, for the two new faces together.", "With a U, the d or f electrons at a face may have several states, and no other was sought.", "The slab is bare and stoichiometric. A learned potential (PET-OMat) chose its cut and starting positions, from which r²SCAN+U relaxed it, with its middle held.", "The values leave out spin–orbit coupling.", "The remaining notes are on the crystal's structure and ground state.", "In our tests on oxides, the gap in r²SCAN with a U missed measured ones by 0.5 eV on average, and was about as often too wide as too narrow.", "r²SCAN+U can choose the wrong magnetic order, or give one to a crystal that really has none."], "caution": "Some of these results are doubtful; see the notes after them.", "values": {"surface_energy_J_per_m2": null, "ionisation_energy_eV": null, "electron_affinity_eV": null}, "structure": {"cell": {"a": 9.479, "b": 5.432, "c": 9.583, "beta": 107.8}, "sites": [["Bi", "8f", 0.1324, 0.2206, 0.6248], ["Ni", "4e", 0, 0.2379, 0.25], ["Mn", "4c", 0.25, 0.25, 0], ["O", "8f", 0.0912, 0.1938, 0.0819], ["O", "8f", 0.1512, 0.0382, 0.8426], ["O", "8f", 0.1604, 0.4648, 0.3862]], "relaxed_in": "r²SCAN+U (U = 2.4 eV on Ni and 1.7 eV on Mn)", "starting_structure": "a calculated one from the Materials Project", "slab": {"atoms": 120, "thickness_A": 27.4, "surface_cell": {"a": 5.43, "b": 9.48, "gamma": 90.0}}}, "ground_state": {"method": "r²SCAN+U", "program": "dft", "energy_above_hull_meV_per_atom": 15, "magnetic_order": "ferromagnetic"}, "notes_on_the_results": {"notes": ["More than 3.5 Å below the face, neighbouring atoms move 0.5 Å against each other as the slab relaxes, so it may no longer be a piece of this crystal. So its figures are unreliable, and none is given as a value.", "The remaining notes are on the crystal's structure and ground state.", "The crystal's relaxation began in space group C2 with 20 atoms in the primitive cell, and ended within 0.03 Å of the higher symmetry of space group C2/c.", "The gap depends on the magnetic order: on the k-points of the final runs in r²SCAN+U, an order with opposed spins at +13.3 meV per Ni or Mn atom has a gap about 0.3 eV wider than the given order's."], "on_the_method": {"known_error": "None applies, since it gives no value."}}, "run_times": {"this_property": ["The learned potential PET-OMat, first guess at the structure, which DFT may not use (20 atoms): 10 s on 4 vCPUs (Intel Xeon).", "The learned potential PET-OMat, screening and relaxations of candidate slabs, 3 runs (at most 96 atoms): from 91 s (1 face) to 6.4 min (15 faces) on 16 vCPUs (AMD EPYC), summing to 9.9 min.", "r²SCAN+U relaxation in a fixed cell, 7 runs (spin-polarised, cell with vacuum): from 2.4 min (60 atoms, 6 k-points, 10 steps) to 8.5 min (80 atoms, 6 k-points, 7 steps) on 16 vCPUs, summing to 35 min.", "r²SCAN+U relaxation in a fixed cell (100 atoms, 6 k-points, spin-polarised, cell with vacuum, 5 steps): 9 s on one H100 GPU.", "r²SCAN+U relaxation in a fixed cell (100 atoms, 28 k-points, spin-polarised, cell with vacuum, 9 steps): 16 min on 32 vCPUs (AMD EPYC).", "r²SCAN+U single point, 3 runs (spin-polarised): from 53 s (20 atoms, 56 k-points) to 7.0 min (60 atoms, 8 k-points, cell with vacuum) on 4 vCPUs, summing to 10 min.", "r²SCAN+U single point (100 atoms, 8 k-points, spin-polarised, cell with vacuum): 7 s on one H100 GPU.", "r²SCAN+U single point, 10 runs (spin-polarised): from 18 s (20 atoms, 72 k-points) to 8.2 min (60 atoms, 60 k-points, cell with vacuum) on 16 vCPUs (AMD EPYC), summing to 35 min.", "r²SCAN+U single point (100 atoms, 60 k-points, spin-polarised, cell with vacuum): 16 min on 32 vCPUs (AMD EPYC).", "r²SCAN+U single point with band energies, 3 runs (spin-polarised, cell with vacuum): from 6.7 min (100 atoms, 8 k-points, bands at 22 k-points) to 10 min (120 atoms, 12 k-points, bands at 18 k-points) on 16 vCPUs, summing to 26 min.", "r²SCAN+U single point with band energies (20 atoms, 32 k-points, bands at 1 k-point, spin-polarised): 19 s on 4 vCPUs (Intel Xeon 6975P-C).", "HSE06 single point with band energies (20 atoms, 32 k-points, bands at 1 k-point, spin-polarised): 1.8 min on 16 vCPUs (Intel Xeon).", "HSE06 single point, unfinished (60 atoms, 6 k-points, spin-polarised, cell with vacuum): 6.3 h on 16 vCPUs (AMD EPYC).", "r²SCAN+U single point, 2 runs (spin-polarised, cell with vacuum): 85 s (60 atoms, 12 k-points) and 21 min (100 atoms, 60 k-points) on 16 vCPUs (AMD EPYC).", "r²SCAN+U single point with band energies (100 atoms, 60 k-points, bands at 22 k-points, spin-polarised, cell with vacuum): 23 min on 16 vCPUs (AMD EPYC).", "HSE06 single point, unfinished (60 atoms, 12 k-points, spin-polarised, cell with vacuum): 10 h on 16 vCPUs (AMD EPYC).", "Together these used 319 vCPU-hours and 16 s of an H100.", "These runs were for 5 cuts of its faces together."]}}